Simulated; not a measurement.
{"formula": "YScO3", "space_group": "P6_3/mmc", "property": "relaxed structure and formation energy", "method": {"name": "r²SCAN", "program": "dft", "known_error": "On oxides and halides in our tests, it missed measured formation enthalpies by 0.07 eV per atom and volumes by 1% on average. Its competing phases and elements may have used any of our builds. Put on one zero, their energies agreed within 0.13 meV per atom in nine of ten, but about one magnetic run in fifty ended in another state."}, "notes": ["A learned potential took the relaxation's first steps, and DFT finished it. No distortion of lower symmetry was looked for, except any that an order of spins or orbitals brings, so the crystal may be unstable against one.", "The hull is built from a list of measured and predicted phases of these elements, in the same method. Most of those were relaxed by a learned potential and then loosely by DFT, which in a few left the potential's cell as it was.", "In our tests the cohesive energies of 22 transition metals missed by 0.4 eV per atom on average, and a compound carries its elements' errors in proportion.", "A label such as O1 counts that element's sites, in the structure's order.", "The formation energy is relative to hcp Y (ferromagnetic in r²SCAN, unlike the real metal; the moments lower that metal by about 40 meV per Y atom), hcp Sc (ferromagnetic in r²SCAN, unlike the real metal; the moments lower that metal by about 40 meV per Sc atom) and O₂ molecules.", "The relaxed crystal is itself among the listed phases, one from the Materials Project.", "The gap in r²SCAN is typically 20 to 30% too narrow, by our tests."], "values": {"formation_energy_eV_per_atom": -3.831, "energy_above_hull_meV_per_atom": 37, "cohesive_energy_eV_per_atom": 7.17, "band_gap_eV": 3.73, "gap_is_direct": true, "least_direct_gap_eV": 3.73, "density_g_per_cm3": 4.47, "volume_Å3_per_atom": 13.51, "magnetic_order": "none", "dimensions_of_bonding": 3, "is_polar": false, "nearest_neighbours_Å": {"Sc–O": 2.06, "Y–O": 2.29}, "neighbours": {"Y": "6 O at 2.29 Å [YO₆ octahedron, angles 78 to 102°; 2 more O at 3.07 Å]", "Sc": "5 O at 2.06 Å [ScO₅ trigonal bipyramid]", "O1": "3 Sc at 2.06 Å", "O2": "1 Sc at 2.06 Å and 3 Y at 2.29 Å"}, "shortest_distances_of_other_pairs_Å": {"Y–Y": 3.57, "Sc–Sc": 3.57, "Y–Sc": 3.69}, "lowest_mixture_of_other_formulas": [{"formula": "Y3ScO6", "space_group": "R-3", "share_of_atoms": 0.667, "formation_energy_eV_per_atom": -3.873, "structure_is_by_analogy": true}, {"formula": "Sc2O3", "space_group": "Ia-3", "share_of_atoms": 0.333, "formation_energy_eV_per_atom": -3.857, "structure_is_from": "the Materials Project"}], "energy_above_that_mixture_meV_per_atom": 37}, "measured": ["Measured on YScO3 (amorphous): band gap 6.0 eV (film).", "Measured on YScO3 (phase not stated): band gap 5.8 eV (film, co-sputtered on Ge).", "Measured on YScO3 (perovskite, Pnma): density 4.931 g/cm³ (from unit-cell volume)."], "structure": {"cell": {"a": 3.566, "c": 12.27}, "sites": [["Y", "2a", 0, 0, 0], ["Sc", "2c", "1/3", "2/3", 0.25], ["O", "2b", 0, 0, 0.25], ["O", "4f", "1/3", "2/3", 0.0825]], "relaxed_in": "r²SCAN", "before_relaxation": {"source": "a calculated one from the Materials Project", "space_group": "P6_3/mmc", "cell": {"a": 3.591, "c": 12.444}, "sites": [["Y", "2a", 0, 0, 0], ["Sc", "2c", "1/3", "2/3", 0.25], ["O", "2b", 0, 0, 0.25], ["O", "4f", "1/3", "2/3", 0.0831]]}}, "notes_on_the_results": {"notes": ["Through its 6 O, Y shares edges with 6 Y, and corners with 6 Sc. Through its 5 O, Sc shares corners with 6 Y and 6 Sc (Sc–O–Sc 120°).", "Another structure of this formula, one from the Materials Project in space group Pnma, lies 21 meV per atom below the crystal. That structure has a formation energy of −3.852 eV per atom and 12.3 Å³ per atom, and is listed with 20 atoms in its primitive cell. On its own mesh of k-points, that structure's gap is 5.1 eV in r²SCAN. The Materials Project or the COD lists a sample in that space group.", "No moments survive from a start with parallel spins.", "The band gap is direct, at K."]}, "run_times": {"relaxation_and_ground_state": ["The learned potential PET-MAD, first guess at the structure, which DFT may not use (10 atoms): 19 s on 4 vCPUs (AMD EPYC).", "r²SCAN single point, 2 runs (10 atoms): 6 s (363 k-points) and 8 s (98 k-points, spin-polarised) on 4 vCPUs (AMD EPYC).", "r²SCAN relaxation (10 atoms, 98 k-points, 6 steps): 8 s on 4 vCPUs (AMD EPYC).", "r²SCAN single point with band energies, 2 runs (10 atoms, 98 k-points): 5 s (bands at 6 k-points) and 7 s (bands at 58 k-points) on 4 vCPUs (AMD EPYC).", "Together these used 3.5 vCPU-minutes."]}}